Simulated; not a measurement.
{"formula": "Zr4InSnC2", "space_group": "P-6m2", "property": "electron–phonon coupling and superconductivity", "method": {"name": "Harmonic phonons and their coupling to the electrons by linear response in r²SCAN, without spin–orbit coupling, and then the isotropic Eliashberg equations, with an assumed μ* of 0.13, the conventional value (arXiv:cond-mat/9604124), which we take at the phonons' root mean square energy", "program": "dft", "known_error": "In our tests on 39 superconductors it gave 0.3 to 5.5 times the measured transition temperature, and typically 1.3 times, on 20 its λ was typically 1.5 times the value inferred from experiment, and a few metals that hardly superconduct, or don't, got transitions of up to 12 K."}, "notes": ["The mesh of phonons stands for a supercell 13 Å wide. The electrons' smearing of 0.4 eV, with which the phonons were calculated, can hide a weak charge-density wave. For the sums over the Fermi surface, the phonons and their coupling were interpolated onto a much denser mesh.", "A transition temperature of zero means that none was found down to 0.1 K."], "values": {"electron_phonon_coupling_lambda": 0.28, "lambda_by_the_element_that_moves": {"Zr": 0.13, "In": 0.05, "Sn": 0.06, "C": 0.04}, "three_lowest_branches_share_of_lambda_percent": 25, "most_strongly_coupled_share_of_the_zone_that_gives_half_of_lambda_percent": 42, "superconducting_temperature_K": 0.0, "superconducting_temperature_at_other_mu_star_K": {"0.10": 0, "0.16": 0}, "superconducting_temperature_anisotropic_K": 0.0, "sommerfeld_coefficient_with_phonon_enhancement_mJ_per_K2_per_mol_of_formula_units": 7.6, "states_of_both_spins_at_fermi_level_per_eV_per_atom": 0.31, "plasma_energy_eV": 3.9, "root_mean_square_fermi_speed_1e6_m_per_s": 0.58, "coupling_weighted_logarithmic_mean_phonon_energy_meV": 20, "coupling_weighted_root_mean_square_phonon_energy_meV": 30, "lambda_times_mean_square_phonon_energy_meV2": 260, "phonon_energy_below_which_half_of_lambda_lies_meV": 20, "highest_phonon_energy_meV": 71}, "structure": {"cell": {"a": 3.374, "c": 14.809}, "sites": [["Zr", "2g", 0, 0, 0.3365], ["Zr", "2h", "1/3", "2/3", 0.1693], ["In", "1a", 0, 0, 0], ["Sn", "1d", "1/3", "2/3", 0.5], ["C", "2i", "2/3", "1/3", 0.252]], "relaxed_in": "r²SCAN", "starting_structure": "a calculated one from the Open Quantum Materials Database"}, "ground_state": {"method": "r²SCAN", "program": "dft", "energy_above_hull_meV_per_atom": 0, "magnetic_order": "none"}, "notes_on_the_results": {"notes": ["With an eighth of the points on the mesh for the Fermi surface, λ comes out 4% higher. The full mesh's density of states is within 3% of the converged one. The phonons' own mesh wasn't refined. At q = (0, 0, 0.5) and q = (0.5, 0, 0.5) in the reciprocal axes of the cell that is given, where a distortion would double the primitive cell, the phonons are merely interpolated, so an instability there could be missed."]}, "run_times": {"this_property": ["r²SCAN single point, 2 runs (8 atoms): 9 s (98 k-points) and 26 s (900 k-points) on 4 vCPUs (Intel Xeon).", "r²SCAN relaxation (8 atoms, 363 k-points, 3 steps): 21 s on 4 vCPUs (Intel Xeon).", "r²SCAN DFPT electron–phonon coupling with its ground state, Boltzmann resistivity and Eliashberg equations (8 atoms, 128 k-points, 16-point q-mesh, 3,456-point fine k- and q-mesh): 20 min on 16 vCPUs (Intel Xeon).", "Together these used 5.5 vCPU-hours."]}}